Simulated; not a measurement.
{"formula": "Ti6O11", "space_group": "P-1", "property": "altermagnetism and spin splitting", "method": {"name": "r²SCAN+U (U = 1.4 eV on Ti)", "program": "dft", "known_error": "Its classing of a given order agreed with a second analysis for all 137 antiferromagnets in our tests, so it is as sure as the calculated order and structure."}, "notes": ["These values belong to the calculated collinear order, which may well not be the real one, and another order would have others.", "The remaining notes are on the crystal's structure and ground state.", "r²SCAN+U can choose the wrong magnetic order, or give one to a crystal that really has none.", "A U can give moments to a compound with one d electron that really has none, as it does the metal SrVO₃, and VO₂, whose ions really pair."], "caution": "The crystal's structure or ground state is in some doubt; see the notes after the results.", "structure": {"cell": {"a": 5.602, "b": 7.152, "c": 9.72, "alpha": 89.72, "beta": 79.41, "gamma": 71.28}, "sites": [["Ti", "2i", 0.1783, 0.3033, 0.0684], ["Ti", "2i", 0.1863, 0.801, 0.0638], ["Ti", "2i", 0.2269, 0.3659, 0.4175], ["Ti", "2i", 0.2213, 0.8651, 0.4183], ["Ti", "2i", 0.3095, 0.4317, 0.7593], ["Ti", "2i", 0.3164, 0.9355, 0.7552], ["O", "2i", 0.0038, 0.6035, 0.1074], ["O", "2i", 0.0519, 0.9269, 0.2433], ["O", "2i", 0.1023, 0.1465, 0.473], ["O", "2i", 0.1218, 0.484, 0.6128], ["O", "2i", 0.1908, 0.6999, 0.856], ["O", "2i", 0.2156, 0.0331, 0.9645], ["O", "2i", 0.3486, 0.2357, 0.2197], ["O", "2i", 0.369, 0.5774, 0.3467], ["O", "2i", 0.4014, 0.8032, 0.5775], ["O", "2i", 0.4337, 0.1445, 0.7043], ["O", "2i", 0.4814, 0.328, 0.9302]], "relaxed_in": "r²SCAN+U (U = 1.4 eV on Ti)", "starting_structure": "a measured one from the Crystallography Open Database"}, "values": {"is_altermagnet": false, "largest_spin_moment_within_a_sphere_μB": 0.55}, "ground_state": {"method": "r²SCAN+U", "program": "dft", "energy_above_hull_meV_per_atom": 2, "magnetic_order": "antiferromagnetic", "kind_of_order_is_decided_in_this_method": false}, "notes_on_the_results": {"notes": ["In the calculated order, spins are parallel out to 2.85 Å, and opposed in all of the Ti1–Ti1 pairs at 3.32 Å and in none of the Ti1–Ti3 pairs at 3.50 Å. An element's sites are numbered as they come in the structure. The real crystal's pattern can be another.", "It isn't an altermagnet, since a translation takes one spin's atoms to the other's, which makes the two spins' bands the same at every k-point. None of the orders that were searched is one.", "The remaining notes are on the crystal's structure and ground state.", "The magnetic order is undecided, since the lowest states are too close to rank with confidence."]}}